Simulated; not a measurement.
{"formula": "CsRb4CuO2Se", "space_group": "P4/mmm", "property": "band gap", "method": {"name": "HSE06, without phonons or spin–orbit coupling, but for the values that name the coupling", "program": "dft", "known_error": "In our tests on 80 compounds of Cu or Ag, HSE06 missed the measured gap by 0.35 eV on average, and was usually too narrow."}, "notes": ["The remaining notes are on the crystal's structure and ground state.", "r²SCAN binds monovalent Cu in oxides too weakly against divalent Cu and the metal, by about 0.1 eV for each Cu atom in our test against measurement. So it makes Cu₂O unstable against CuO and Cu, though the real one is stable."], "structure": {"cell": {"a": 5.523, "c": 9.311}, "sites": [["Cs", "1a", 0, 0, 0], ["Rb", "4i", 0, 0.5, 0.2612], ["Cu", "1b", 0, 0, 0.5], ["O", "2g", 0, 0, 0.309], ["Se", "1c", 0.5, 0.5, 0]], "relaxed_in": "r²SCAN+rVV10", "starting_structure": "a calculated one from the Open Quantum Materials Database"}, "values": {"band_gap_eV": 2.27, "gap_type": "indirect, but nearly direct", "valence_top_at": "Z", "conduction_bottom_at": "Γ", "least_direct_gap_eV": 2.29, "least_direct_gap_at": "Γ", "band_gap_with_spin_orbit_eV": 2.24}, "ground_state": {"method": "r²SCAN+rVV10", "program": "dft", "energy_above_hull_meV_per_atom": 5, "band_gap_eV": 1.08, "magnetic_order": "none"}, "notes_on_the_results": {"notes": ["The gap with spin–orbit coupling is HSE06's, less the 0.03 eV that the coupling takes from the gap in r²SCAN on this structure."]}, "run_times": {"this_property": ["HSE06 single point with band energies (9 atoms, 75 k-points, bands at 6 k-points): 17 s on 16 vCPUs (AMD EPYC).", "r²SCAN single point, 2 runs (9 atoms): 5 s (36 k-points) and 12 s (128 k-points) on 4 vCPUs (Intel Xeon).", "r²SCAN single point with band energies, 2 runs (9 atoms, 36 k-points): 8 s (bands at 18 k-points) and 11 s (bands at 43 k-points) on 4 vCPUs (Intel Xeon).", "r²SCAN+SOC single point with band energies (9 atoms, 36 k-points, with a search for the band edges over many further k-points): 6 s on 16 vCPUs (AMD EPYC).", "Together these used 8.5 vCPU-minutes.", "Of these, the runs added for a study of the band edges with spin–orbit coupling (methods run: r²SCAN, r²SCAN+SOC) used 4.0 vCPU-minutes.", "A calculation may also rest on runs that weren't added for it."]}}